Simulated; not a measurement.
{"material": "amorphous Si₅₉Mg₄₁ oxynitride with 21% N", "family": "silicate glasses and oxynitrides", "design": {"base": "Si", "second": "Mg", "second_percent": 41, "third": null, "third_percent": 0, "fourth": null, "fourth_percent": 0, "nitrogen": 21}, "nominal_atomic_percent": {"Mg": 16.81, "N": 12.39, "O": 46.61, "Si": 24.19}, "method": "One cell of this glass, which learned potentials quenched from the melt and DFT then relaxed. One cell's values scatter about the glass's. Springs kept the hot anions from pairing. So fast a quench leaves more disorder than a real glass has, and the composition may really crystallise or unmix. VASP then calculated the cells in r²SCAN+rVV10 at one k-point, without spin. A cell counts as relaxed if no force is over 0.15 eV/Å. A learned potential proposes how the ions follow a strain or a field, and directions in which it slides are pinned. That can leave one cell's modulus a fifth too high. The moduli are Voigt's averages, an upper bound. Neighbours are counted within 1.32 times the cation's usual distance to its three nearest anions, and their means are over the cations. The mean bond length averages each kind of bond's median. The formation energy is from the elements' crystals and molecules, whose runs had their own cutoff and k-meshes, with no correction. The electrons' responses are plain r²SCAN's. The spectrum is of independent electrons on a finer mesh, with the empty bands raised by HSE06's shift. Tauc's line is fitted where α is 30,000 to 200,000 per cm, and no gap is given where it ends well below the cells' lowest transitions. The index is at 633 nm, from ε∞ in a finite field, with that spectrum's dispersion.", "check_against_measurements": {"summary": "Against measurements on dense films and bulk glasses of oxides and oxynitrides, this method's mean error, and its root-mean-square error in a change, were: density 1% low and 5% (45 cases); Young's modulus 18% low and 21% (29 cases); index 1% high and 3% (34 cases); dielectric constant κ 3% low and 37% (76 cases); Tauc gap 13% low and 23% (31 cases, and 1 with no value). Over amorphous materials of all sorts, they were 1% high and 2% for 50 bond lengths, and 1% high and 13% for 53 coordination numbers. No formation energy or thermal conductivity was compared.", "properties": {"density": {"bar": "met", "least_change_taken_as_resolved": "12%"}, "Young's modulus": {"bar": "missed, with an error in a change of 21% (23% among films), against a bar of 11% and 64% for predicting no change", "least_change_taken_as_resolved": "26%"}, "refractive index": {"bar": "missed, with an error in a change of 4.1% among films, against a bar of 3.5% and 19% for predicting no change", "least_change_taken_as_resolved": "7%"}, "dielectric constant κ": {"bar": "missed, with an error in a change of 37% (45% among films), against a bar of 15% and 90% for predicting no change", "least_change_taken_as_resolved": "45%"}, "Tauc gap": {"bar": "missed, with an error in a change of 23%, against a bar of 9% and 39% for predicting no change", "least_change_taken_as_resolved": "26%"}, "mean bond length": {"bar": "missed, with an error in a change of 2.7% among films, against a bar of 2% and 22% for predicting no change", "least_change_taken_as_resolved": "4%"}, "mean coordination number": {"bar": "missed, with an error in a change of 13% (15% among films), against a bar of 10% and 69% for predicting no change", "least_change_taken_as_resolved": "17%"}}}, "atoms_in_the_cell": {"Mg": 17, "N": 12, "O": 47, "Si": 24}, "density_g_per_cm3": 2.881, "youngs_modulus_gpa": 133.199, "mean_coordination": 4.366, "mean_bond_length_angstrom": 1.855, "formation_energy_ev_per_atom": -2.58, "static_dielectric_constant": 7.345, "refractive_index": 1.688, "tauc_gap_ev": 5.442, "bulk_modulus_gpa": 95.89, "shear_modulus_gpa": 52.503, "electronic_dielectric_constant": 2.8, "hse06_gap_between_levels_at_gamma_ev": 4.992, "failures": [], "structure_from_the_learned_potential": {"cubic_cell_side_angstrom": 10.52, "positions_angstrom": {"Mg": [[9.012, 10.043, 2.518], [0.437, 5.068, 1.286], [6.636, 5.657, 4.689], [10.443, 9.188, 5.767], [1.204, 5.057, 4.084], [8.881, 7.168, 3.648], [0.329, 0.569, 8.106], [3.682, 9.16, 10.112], [6.772, 3.719, 7.363], [5.814, 1.02, 2.315], [8.01, 5.902, 9.023], [4.946, 2.039, 5.462], [2.369, 1.279, 0.148], [5.36, 4.278, 0.43], [1.226, 3.429, 8.776], [5.771, 8.005, 7.21], [3.483, 6.507, 1.932]], "N": [[8.235, 6.921, 0.305], [6.722, 1.065, 4.554], [4.219, 0.688, 7.073], [3.083, 7.167, 0.087], [4.612, 5.183, 9.122], [0.626, 1.825, 9.861], [8.557, 2.938, 3.254], [0.466, 1.811, 4.395], [8.319, 1.476, 10.081], [4.329, 9.988, 2.629], [2.48, 6.148, 5.449], [9.937, 8.248, 2.173]], "O": [[7.047, 4.749, 1.612], [9.351, 3.597, 0.752], [10.303, 4.219, 5.406], [0.683, 3.577, 2.541], [7.215, 9.771, 9.142], [2.339, 4.573, 7.548], [1.257, 5.098, 10.009], [7.036, 9.617, 6.611], [7.101, 3.994, 9.455], [2.262, 9.921, 0.735], [6.166, 8.988, 4.342], [0.337, 7.452, 10.214], [6.051, 1.896, 8.575], [4.7, 5.078, 4.135], [6.873, 3.704, 5.292], [9.52, 9.671, 7.53], [3.03, 1.135, 4.94], [1.529, 6.452, 2.569], [4.807, 3.646, 6.832], [7.31, 10.322, 1.438], [3.459, 2.736, 8.875], [2.673, 3.505, 4.01], [8.732, 9.657, 4.498], [9.404, 5.451, 2.549], [3.863, 4.516, 1.768], [8.449, 6.172, 5.264], [0.187, 7.637, 4.555], [9.979, 1.26, 1.808], [5.946, 2.361, 0.674], [4.915, 8.015, 8.956], [1.791, 9.177, 3.217], [7.041, 6.889, 2.956], [0.557, 2.333, 7.179], [9.335, 9.518, 0.003], [4.12, 7.428, 3.633], [0.15, 6.137, 6.945], [4.035, 0.513, 9.825], [5.528, 6.534, 0.696], [2.296, 1.258, 2.432], [8.804, 2.094, 5.862], [3.773, 9.218, 5.373], [2.082, 7.05, 8.201], [1.545, 10.134, 6.649], [8.525, 4.743, 7.465], [7.716, 7.548, 7.89], [4.941, 2.54, 3.363], [5.298, 6.677, 5.91]], "Si": [[3.884, 4.145, 8.048], [9.566, 7.961, 0.549], [9.785, 2.024, 0.256], [9.39, 5.378, 6.275], [7.933, 10.358, 10.463], [7.683, 2.448, 4.685], [2.704, 10.129, 2.254], [7.046, 6.469, 1.409], [7.218, 10.038, 5.013], [4.529, 6.692, 9.805], [10.187, 2.411, 2.99], [1.694, 6.667, 9.767], [0.798, 7.876, 3.076], [1.789, 6.049, 6.948], [10.342, 2.592, 5.806], [4.598, 9.0, 3.948], [3.053, 10.484, 6.151], [6.909, 2.443, 9.898], [4.107, 3.865, 3.213], [8.511, 4.202, 2.085], [8.032, 9.133, 7.859], [4.032, 6.376, 4.958], [4.462, 1.369, 8.537], [2.111, 1.95, 3.913]]}}, "structure_relaxed_by_dft": {"cubic_cell_side_angstrom": 10.498, "positions_angstrom": {"Mg": [[8.996, 10.025, 2.522], [0.44, 5.057, 1.285], [6.616, 5.656, 4.668], [10.416, 9.152, 5.77], [1.192, 5.059, 4.072], [8.859, 7.153, 3.643], [0.345, 0.559, 8.099], [3.667, 9.147, 10.087], [6.748, 3.721, 7.348], [5.798, 1.014, 2.301], [7.996, 5.889, 9.009], [4.932, 2.02, 5.444], [2.379, 1.299, 0.172], [5.347, 4.273, 0.42], [1.222, 3.421, 8.754], [5.747, 8.014, 7.183], [3.482, 6.479, 1.924]], "N": [[8.211, 6.909, 0.307], [6.702, 1.065, 4.551], [4.229, 0.651, 7.07], [3.074, 7.155, 0.086], [4.605, 5.174, 9.087], [0.639, 1.826, 9.846], [8.54, 2.923, 3.249], [0.464, 1.799, 4.389], [8.308, 1.474, 10.058], [4.323, 9.955, 2.596], [2.465, 6.145, 5.43], [9.917, 8.233, 2.164]], "O": [[7.022, 4.739, 1.626], [9.337, 3.593, 0.756], [10.286, 4.214, 5.404], [0.695, 3.568, 2.539], [7.184, 9.756, 9.128], [2.32, 4.564, 7.528], [1.256, 5.081, 9.983], [7.02, 9.596, 6.599], [7.091, 4.003, 9.456], [2.238, 9.902, 0.719], [6.164, 8.967, 4.33], [0.327, 7.433, 10.173], [6.045, 1.909, 8.554], [4.69, 5.067, 4.119], [6.861, 3.715, 5.277], [9.503, 9.647, 7.524], [3.024, 1.133, 4.94], [1.53, 6.438, 2.557], [4.787, 3.621, 6.802], [7.297, 10.301, 1.447], [3.449, 2.727, 8.853], [2.665, 3.503, 4.016], [8.728, 9.645, 4.5], [9.391, 5.443, 2.559], [3.843, 4.49, 1.755], [8.423, 6.166, 5.258], [0.182, 7.612, 4.549], [9.963, 1.248, 1.803], [5.932, 2.356, 0.677], [4.896, 8.013, 8.928], [1.785, 9.165, 3.215], [7.018, 6.879, 2.956], [0.572, 2.32, 7.164], [9.318, 9.502, 10.49], [4.121, 7.403, 3.611], [0.14, 6.137, 6.943], [4.046, 0.521, 9.829], [5.507, 6.513, 0.69], [2.3, 1.259, 2.423], [8.781, 2.093, 5.862], [3.768, 9.192, 5.34], [2.086, 7.044, 8.18], [1.543, 10.096, 6.638], [8.502, 4.725, 7.458], [7.69, 7.527, 7.879], [4.925, 2.522, 3.353], [5.287, 6.663, 5.904]], "Si": [[3.868, 4.135, 8.018], [9.543, 7.946, 0.543], [9.773, 2.022, 0.254], [9.364, 5.371, 6.269], [7.915, 10.339, 10.445], [7.661, 2.448, 4.68], [2.696, 10.103, 2.236], [7.024, 6.458, 1.408], [7.207, 10.023, 5.003], [4.513, 6.682, 9.772], [10.17, 2.403, 2.984], [1.69, 6.655, 9.744], [0.796, 7.861, 3.068], [1.78, 6.044, 6.93], [10.323, 2.582, 5.797], [4.6, 8.973, 3.918], [3.054, 10.447, 6.14], [6.904, 2.444, 9.882], [4.095, 3.85, 3.207], [8.49, 4.195, 2.091], [8.012, 9.113, 7.852], [4.021, 6.362, 4.95], [4.461, 1.363, 8.524], [2.107, 1.946, 3.907]]}}, "run_times": ["melt and quench on the learned potential PET-MAD-S 1.6 (with VASP's single points, to correct its pressure), 6 runs (95 to 100 atoms): 4,976 to 5,059 s each on 4 vCPUs (AMD EPYC).", "r²SCAN+rVV10 relaxation in VASP, 6 runs (95 to 100 atoms): 266 to 344 s each on 16 vCPUs (AMD EPYC).", "r²SCAN response to a field in VASP, 4 runs (95 to 100 atoms): 356 to 996 s each on 16 vCPUs (AMD EPYC, Intel Xeon).", "r²SCAN+rVV10 force constants in VASP, 4 runs (95 to 100 atoms): 334 to 1,043 s each on 16 vCPUs (AMD EPYC, Intel Xeon).", "r²SCAN+rVV10 elastic constants in VASP, 6 runs (95 to 100 atoms): 812 to 981 s each on 16 vCPUs (AMD EPYC, Intel Xeon).", "HSE06 levels in VASP, 4 runs (95 to 100 atoms): 80 to 234 s each on 16 vCPUs (AMD EPYC, Intel Xeon).", "r²SCAN optical spectrum in VASP, 4 runs (95 to 100 atoms): 300 to 499 s each on 16 vCPUs (AMD EPYC, Intel Xeon)."]}